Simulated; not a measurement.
{"formula": "MnSbO", "space_group": "P4/nmm", "property": "orbital make-up of the electronic states", "method": {"name": "r²SCAN+rVV10, with Löwdin's projections of the states", "program": "our DFT code", "known_error": "In our tests on 61 crystals, our DFT code and VASP agreed within 0.05 eV on a centre and 1 point on a share nine times in ten, but another choice of orbitals often changes a share by 10 to 60% of itself, and typically moves a centre by 0.1 eV, or by 0.3 for an early metal's d and 0.7 for a metal's p."}, "notes": ["Our DFT code projects the states on free atoms' orbitals, made orthogonal by Löwdin's method, and our own script averages over energy, so counts and shares are approximate.", "A shell's centre is the mean energy of the middle 80% of its filled states, over all its element's atoms, and its marks are the means around their 10% and 90% points. Its count includes its share of the bonds, so a formally empty shell has one too.", "What a shell has below the lowest energy that is counted, as in the 2s bands of N, O and F, is left out, so its count can be short.", "Energies are from the Fermi level, and states are counted down to −12 eV, or −17 for Sb 5s. A shell may have gaps between its marks, so its centre is a mean and needn't be a level. Weight in a distant band can pull a mark far out, and the centre too.", "Densities of states are of both spins, and are converged to about 5%, except beside narrow peaks and in dips. Those at the Fermi level are averaged over about 0.1 eV, so beside a steep edge they take in its tail.", "The rest of the states lies in shells that aren't named, such as most elements' outer s, or in no orbital, as between the atoms. Most metals' empty p shells aren't projected on, so their neighbours' counts and shares take in part of that weight.", "These states are calculated without spin–orbit coupling, which would split Sb 5p.", "The remaining notes are on the crystal's structure and ground state.", "Without a U, r²SCAN+rVV10 can turn an insulating oxide or halide with moments into a metal.", "r²SCAN+rVV10 can give a metal moments that are too large, or that the real one lacks, and can choose the wrong order.", "r²SCAN's large moments on Mn made several metals' volumes over 5% too large in our tests."], "caution": "The crystal's structure or ground state is in some doubt; see the notes after the results.", "structure": {"origin_choice": 2, "cell": {"a": 3.969, "c": 7.384}, "sites": [["Mn", "2c", 0.25, 0.25, 0.0497], ["Sb", "2c", 0.25, 0.25, 0.4343], ["O", "2a", 0.75, 0.25, 0]], "relaxed_in": "r²SCAN+rVV10", "starting_structure": "a calculated one, made by putting other elements into a structure from the Materials Project or the Crystallography Open Database and relaxing it with the learned potential PET-OMat"}, "values": {"filled_shells": {"Mn 3d": {"electrons_per_atom": 5.2, "centre_eV": -3.59, "lower_mark_eV": -6.4, "upper_mark_eV": -1.4}, "Sb 5s": {"electrons_per_atom": 1.7, "centre_eV": -9.28, "lower_mark_eV": -11.8, "upper_mark_eV": -4.5}, "Sb 5p": {"electrons_per_atom": 3.3, "centre_eV": -2.97, "lower_mark_eV": -7.4, "upper_mark_eV": -0.7}, "O 2p": {"electrons_per_atom": 5.2, "centre_eV": -5.45, "lower_mark_eV": -7.3, "upper_mark_eV": -2.4}}, "states_at_the_fermi_level_per_eV_per_atom": 0.26, "mean_states_per_eV_per_atom_in_ranges_from_the_fermi_level": {"−1.5 to 0 eV": 0.38, "−0.3 to 0 eV": 0.29, "0 to 0.3 eV": 0.27, "0 to 1.5 eV": 0.23}, "shares_at_the_fermi_level_percent": {"Sb 5p": 47, "Mn 3d": 27, "O 2p": 15, "Sb 5s": 5, "the rest": 5}, "states_at_the_fermi_level_per_eV_per_atom_of_its_element": {"Mn 3d": 0.21, "Sb 5s": 0.039, "Sb 5p": 0.37, "O 2p": 0.12}}, "ground_state": {"method": "r²SCAN+rVV10", "program": "our DFT code", "energy_above_hull_meV_per_atom": 142, "magnetic_order": "antiferromagnetic"}, "notes_on_the_results": {"notes": ["Within 1.5 eV of the Fermi level the density of states, per eV and atom and averaged over about 0.1 eV, is highest (0.57) at the lower end of that range. Within 1.5 eV of the Fermi level it is lowest (0.13) at +1.30 eV.", "The remaining notes are on the crystal's structure and ground state.", "The crystal's relaxation moved far from the starting structure.", "The crystal's relaxation began in space group Pmn2_1 with 6 atoms in the primitive cell, and ended within 0.03 Å of the higher symmetry of space group P4/nmm.", "The crystal's strongest bonds, judged by their lengths, formed layers before its relaxation, and now form a three-dimensional network."]}, "run_times": {"this_property": ["Our DFT code, r²SCAN+rVV10 single point with density of states (12 atoms, 243 k-points, 1,445-point k-mesh for the density of states, spin-polarised): 2.1 min on 16 vCPUs (AMD EPYC)."]}}